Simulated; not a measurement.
{"formula": "CaMg3Ir", "space_group": "P2_1/m", "property": "electric field gradients and quadrupole couplings", "method": {"name": "r²SCAN", "program": "dft", "known_error": "These runs use's own PAW data, which differ from the ground state's."}, "notes": ["The gradients are for atoms at rest. Vzz is the tensor's principal value of largest size. A coupling is the size of eQVzz/h, for the isotope's tabulated quadrupole moment Q (Stone, IAEA, INDC(NDS)-0833, 2021). A site's number counts its element's sites in the structure's order.", "Spin–orbit coupling is left out, which can move the gradients at and beside Ir. In our tests it moved some heavy elements' by next to nothing, and Bi's in Bi₂Se₃ by over half."], "caution": "Some of these results are doubtful; see the notes after them.", "structure": {"cell": {"a": 5.591, "b": 5.975, "c": 7.215, "beta": 109.77}, "sites": [["Ca", "2e", 0.0888, 0.25, 0.3998], ["Mg", "2e", 0.0245, 0.25, 0.8722], ["Mg", "4f", 0.4873, 0.0011, 0.2129], ["Ir", "2e", 0.6491, 0.25, 0.5378]], "relaxed_in": "r²SCAN", "starting_structure": "a calculated one from the Alexandria database"}, "values": {"sites": {"Ca": {"Vzz_1e21_V_per_m2": 3.53, "asymmetry": 0.45, "isotope": "43Ca", "quadrupole_coupling_size_MHz": 3.48, "highest_NQR_line_MHz": 0.73}, "Mg1": {"Vzz_1e21_V_per_m2": -2.14, "asymmetry": 0.11, "isotope": "25Mg", "quadrupole_coupling_size_MHz": 10.3, "highest_NQR_line_MHz": 3.09}, "Mg2": {"Vzz_1e21_V_per_m2": 1.44, "asymmetry": 0.46, "isotope": "25Mg", "quadrupole_coupling_size_MHz": 6.93, "highest_NQR_line_MHz": 2.0}, "Ir": {"Vzz_1e21_V_per_m2": 14.8, "asymmetry": 0.38, "Vzz_axis": "along a", "isotope": "191Ir", "quadrupole_coupling_size_MHz": 293, "highest_NQR_line_MHz": 150}}}, "ground_state": {"method": "r²SCAN", "program": "dft", "energy_above_hull_meV_per_atom": 98, "magnetic_order": "none"}, "notes_on_the_results": {"notes": ["By Löwdin's projections in the DFT code, Ir's d orbitals hold 8.69 electrons, and dxy + dx²−y² − (dxz + dyz)/2 − dz² is −0.01, with z along the axis of Vzz. These counts move charge from anions to cations, so they compare only between sites with like neighbours, and to about 0.03 electron. A positive imbalance makes Vzz more positive, but uneven p orbitals, which aren't counted, often outweigh it.", "The gradient at Ir is less sure than the known error says.", "At Ca, Mg1 and Mg2, a coarser mesh of k-points may change the gradient by up to a quarter, or by 0.04 × 10²¹ V/m² where it is small."]}, "run_times": {"this_property": ["r²SCAN single point with electric field gradients (10 atoms, 1,728 k-points): 28 s on 16 vCPUs (Intel Xeon).", "r²SCAN single point with electric field gradients on a coarser k-mesh as a check (10 atoms, 810 k-points): 1.9 min on 4 vCPUs (Intel Xeon).", "r²SCAN single point (10 atoms, 420 k-points): 19 s on 16 vCPUs (Intel Xeon).", "Together these used 20 vCPU-minutes."]}}